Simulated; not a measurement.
{"material": "amorphous Hf₈₉Al₁₁ oxynitride with 7% N", "nominal_atomic_percent": {"Al": 3.82, "Hf": 30.91, "N": 4.57, "O": 60.7}, "how_its_cells_were_made": "The learned potential PET-MAD-S 1.6 cooled 6 melts of about 99 atoms (starting temperature 4400 to 4500 K) at 96 to 290 K/ps, with its pressure corrected to DFT's, to 45% of their starting temperature, and then to 300 K in a few ps. VASP, in r²SCAN+rVV10 without spin, then relaxed each glass's atoms and volume at 0 K. Springs kept the hot anions from pairing. So fast a quench leaves more disorder than a real glass has, and the composition may really crystallise or unmix.", "cell": "Number 5 of 6. One cell's values scatter about the glass's.", "atoms_in_the_cell": {"Al": 3, "Hf": 31, "N": 5, "O": 59}, "structure": {"method": "A learned potential's quench, last relaxed in r²SCAN+rVV10 by our DFT code.", "cubic_cell_side_angstrom": 10.688, "positions_angstrom": {"Al": [[1.66, 1.32, 2.41], [1.53, 7.45, 8.69], [4.53, 7.63, 9.75]], "Hf": [[10.18, 6.6, 3.23], [8.09, 3.82, 7.33], [2.62, 6.91, 1.17], [6.26, 10.3, 10.13], [3.59, 10.36, 8.02], [9.06, 0.67, 0.79], [3.84, 7.75, 6.15], [6.47, 7.75, 4.18], [2.01, 4.16, 2.45], [7.38, 3.46, 10.46], [5.27, 5.13, 1.61], [0.45, 9.33, 6.25], [2.0, 9.16, 3.37], [0.54, 1.59, 8.15], [9.69, 5.96, 8.43], [4.55, 1.85, 1.72], [9.77, 2.7, 3.26], [7.79, 7.26, 0.96], [10.29, 4.2, 0.47], [1.05, 5.02, 6.25], [4.98, 10.55, 4.84], [8.84, 9.72, 3.7], [5.06, 2.55, 7.43], [2.35, 1.99, 5.24], [3.98, 5.0, 4.67], [6.95, 7.61, 7.96], [9.71, 9.16, 9.47], [6.41, 2.86, 4.58], [8.16, 0.35, 7.06], [1.97, 10.17, 0.15], [2.42, 4.44, 9.58]], "N": [[8.49, 7.8, 3.13], [9.1, 4.27, 9.51], [3.36, 5.7, 2.77], [8.43, 9.46, 0.59], [1.07, 5.65, 8.34]], "O": [[0.87, 8.46, 10.1], [10.61, 0.31, 10.3], [0.14, 6.35, 5.06], [6.32, 6.76, 2.4], [2.1, 0.56, 9.02], [2.12, 8.47, 5.28], [0.94, 3.11, 9.62], [7.69, 5.8, 7.73], [9.42, 6.06, 1.19], [6.64, 3.13, 8.65], [5.64, 4.34, 3.52], [7.63, 1.27, 10.25], [3.82, 1.07, 6.5], [10.58, 4.57, 2.91], [2.98, 2.47, 3.05], [0.95, 10.42, 2.02], [1.32, 0.44, 6.43], [5.25, 0.77, 8.69], [10.52, 7.94, 7.76], [6.54, 1.18, 6.06], [0.68, 1.74, 3.99], [9.77, 4.74, 6.78], [4.55, 6.68, 0.58], [4.97, 7.25, 8.03], [8.66, 7.38, 9.54], [0.09, 9.23, 4.2], [2.84, 1.05, 1.0], [7.26, 7.94, 6.06], [7.66, 9.65, 8.41], [5.48, 0.25, 1.07], [2.91, 5.93, 6.2], [5.96, 3.14, 1.16], [3.76, 3.6, 8.43], [2.97, 0.2, 4.05], [8.97, 0.84, 2.81], [2.43, 8.62, 7.68], [6.87, 5.39, 0.28], [4.24, 3.12, 5.46], [2.85, 6.78, 9.72], [4.5, 8.67, 4.22], [5.43, 1.43, 3.54], [9.16, 2.04, 7.49], [10.12, 10.45, 7.93], [5.2, 6.48, 5.21], [1.11, 7.43, 2.51], [6.26, 8.19, 10.1], [0.66, 2.61, 1.6], [8.39, 3.1, 4.61], [6.36, 3.84, 6.32], [1.3, 2.94, 6.79], [4.85, 9.48, 6.63], [8.84, 2.98, 1.31], [6.81, 9.79, 4.1], [3.51, 3.85, 0.8], [9.12, 10.14, 5.66], [2.0, 4.11, 4.59], [1.37, 5.26, 0.7], [3.97, 9.39, 9.81], [2.93, 8.86, 1.51]]}}, "density": {"method": "The volume that VASP's r²SCAN+rVV10 gave after the learned potential's quench.", "known_error": "It was 4% from the measured density (root mean square) in 45 oxide glasses and dense films.", "g_per_cm3": 9.02}, "thermal_conductivity": {"method": "Calculated by the harmonic theory of Allen and Feldman, in r²SCAN+rVV10 without spin, by our plane-wave PAW DFT code. That relaxed the cell's atoms again at its volume, to 0.003 eV/Å, and found its force constants by perturbation theory, at 500 eV and Γ. They were interpolated to 4×4×4 wavevectors, with the long-ranged forces of the Born charges. A mode's diffusivity sums its couplings to the others by the heat flux, and we gave that sum's delta function a Gaussian's standard deviation of 1.2 meV, which is four spacings of the lower half of the modes. The modes have Bose–Einstein statistics, and the structure is frozen at every temperature. Anharmonicity, the long free paths of sound waves, any electrons' heat and a film's interfaces are left out.", "known_error": "It usually reads low, and it failed its check on films. For about 55 bulk oxide glasses at room temperature, it gave a median 0.8 of the measured value, and 0.65 to 1.1 for eight in ten. About a quarter of those were measured as diffusivities, which we multiplied by our own heat capacities. For 19 oxide and nitride films the median was 0.8 too, but that range was 0.5 to 1.6, and it predicted the changes between one laboratory's films no better than assuming none. In–Zn and In–Ga–Zn oxides read 0.45 to 0.75, and no oxide of Hf or Zr could be checked. Other temperatures are nearly unchecked, and the cold values can be much lower still, as Si₃N₄'s was at 100 K.", "at_300_k_w_per_m_k": 0.856, "along_x_y_and_z_at_300_k_w_per_m_k": [0.914, 0.825, 0.828], "by_temperature_w_per_m_k": {"100 K": 0.417, "150 K": 0.575, "200 K": 0.697, "250 K": 0.789, "300 K": 0.856, "400 K": 0.941, "500 K": 0.989, "600 K": 1.02}}, "dielectric_response": {"method": "Perturbation theory in r²SCAN+rVV10 by our DFT code, on a shifted 2×2×2 mesh, with the ions' part from the harmonic modes at Γ. One soft mode can dominate that part in a cell.", "known_error": "These weren't themselves checked against measurements. In 356 oxide cells both constants were a median 2% above those of a method in VASP, whose static constant erred by about 25% against measured oxides. That one was 1.6 to 1.8 times too high for five of nine films with much La or Zr, and only 0.4 to 0.6 of the four highest measured constants, those of Nb₂O₅, SrTa₂O₆, LaLuO₃ and a bismuth borate.", "electronic_dielectric_constant": 4.43, "static_dielectric_constant": 19.6, "mean_born_charges_e": {"Al": 2.97, "Hf": 4.9, "N": -3.01, "O": -2.47}}, "notes_on_the_results": {"remarks": ["1 of the 6 melts showed Bragg peaks at first, and ended amorphous only when cooled again, faster."]}, "run_times": ["r²SCAN+rVV10 relaxation, perturbation theory with a field and Allen–Feldman sums in our DFT code (98 atoms): 764 s on 16 vCPUs (AMD EPYC)."]}